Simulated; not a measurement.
{"formula": "C10H12ClCuNO4", "space_group": "P-1", "property": "band gap", "method": {"name": "HSE06, without phonons or spin–orbit coupling", "program": "dft", "known_error": "In our tests on nine magnetic oxides of copper, HSE06's gap was always wider than the measured one, by 1.4 eV on average."}, "notes": ["Excitations within a partly filled d shell can absorb light far below this gap.", "Coordinates of k are in the reciprocal axes of the conventional cell.", "The remaining notes are on the crystal's structure and ground state.", "r²SCAN binds monovalent Cu in oxides too weakly against divalent Cu and the metal, by about 0.1 eV for each Cu atom in our test against measurement. So it makes Cu₂O unstable against CuO and Cu, though the real one is stable.", "r²SCAN+rVV10 can choose the wrong magnetic order, or give one to a crystal that really has none."], "caution": "The crystal's structure or ground state is in some doubt; see the notes after the results.", "values": {"band_gap_eV": 4.15, "gap_type": "indirect", "valence_top_at": "Γ", "conduction_bottom_at": "zone-boundary point k = (0.5, −0.5, 0)", "least_direct_gap_eV": 4.19, "least_direct_gap_at": "zone-boundary point k = (0, 0, 0.5)", "sizes_of_the_largest_moments_within_atomic_spheres_μB": {"Cu": 0.75}}, "structure": {"cell": {"a": 7.578, "b": 7.708, "c": 10.888, "alpha": 98.07, "beta": 115.37, "gamma": 98.76}, "sites": [["N", "2i", 0.1002, 0.1277, 0.2363], ["H", "2i", -0.0173, 0.2944, 0.9486], ["H", "2i", 0.2776, 0.522, 0.5673], ["H", "2i", 0.2572, 0.867, 0.8367], ["H", "2i", 0.3179, 0.8331, 1.0082], ["H", "2i", 0.1765, 0.4889, 0.3836], ["H", "2i", 0.3243, 0.2599, -0.0065], ["H", "2i", 0.4136, 0.6387, 0.4915], ["H", "2i", 0.3647, 0.0594, 0.3517], ["H", "2i", 0.3357, 0.7361, 0.2453], ["H", "2i", 0.476, 0.8546, 0.7938], ["H", "2i", 0.5589, 0.45, 0.7238], ["H", "2i", 0.4222, 0.6356, 0.1291], ["Cu", "2i", 0.0169, 0.0356, 0.3941], ["C", "2i", -0.0042, 0.1933, 0.1261], ["C", "2i", 0.0721, 0.2426, 0.0369], ["C", "2i", 0.2096, 0.7905, 0.898], ["C", "2i", 0.1642, 0.74, 0.4848], ["C", "2i", 0.2653, 0.5873, 0.483], ["C", "2i", 0.3459, 0.2025, 0.6717], ["C", "2i", 0.2631, 0.224, 0.0626], ["C", "2i", 0.2851, 0.1118, 0.2611], ["C", "2i", 0.3724, 0.1588, 0.1781], ["C", "2i", 0.5493, 0.3282, 0.7629], ["O", "2i", 0.1142, 0.7717, 0.5812], ["O", "2i", 0.137, 0.8274, 0.3907], ["O", "2i", 0.2533, 0.1263, 0.7301], ["O", "2i", 0.2827, 0.1817, 0.5416], ["Cl", "2i", 0.2114, 0.558, 0.8432]], "relaxed_in": "r²SCAN+rVV10", "starting_structure": "a measured one from the Crystallography Open Database"}, "ground_state": {"method": "r²SCAN+rVV10", "program": "dft", "energy_above_hull_meV_per_atom": 219, "band_gap_eV": 1.57, "magnetic_order": "antiferromagnetic"}, "notes_on_the_results": {"notes": ["The remaining notes are on the crystal's structure and ground state.", "The crystal's relaxation moved far from the starting structure.", "Its volume ends 10% smaller than in the measured structure from which it began. The calculation leaves out thermal and zero-point expansion."]}, "run_times": {"this_property": ["HSE06 single point with band energies (58 atoms, 18 k-points, bands at 6 k-points, spin-polarised): 73 s on 32 vCPUs (Intel Xeon)."]}}